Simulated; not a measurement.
{"formula": "Fe2AlGe", "space_group": "Fm-3m", "property": "optical response and colour of a metal", "method": {"name": "r²SCAN", "program": "dft", "known_error": "In our tests on 21 metals, its reflectance near 633 nm missed the measured one by 4 percentage points in the median, but by 19 to 28 in copper, TiN and AuAl₂, and in an earlier test by 38 in VN."}, "notes": ["The spectrum is that of independent particles, without local fields or spin–orbit coupling. The free electrons' damping isn't calculated, but taken as 0.1 eV. The transitions between bands are smeared by 0.1 eV, and their lifetimes, which would smooth peaks and dips, are left out.", "A reflectance is a flat surface's at normal incidence, and the colour is that of its mirror reflection in daylight. They and ε are means over polarisations. The film is free-standing and has that mean ε, and the sunlight is AM1.5G. The sphere is far smaller than the wavelength, and a value for a range is a mean over photon energy.", "These are the figures of the magnetic order that is given, and can change much with that order. The plasma energy and colour can be far off if the moments are false.", "The lowest plasmon is taken as the first energy at which ε₁ rises through zero with an ε₂ under 2, or under 5 if that zero is sharp. The strongest peak of energy loss can lie far higher. Over 8 eV ε₁ often grazes zero, so the plasmon can be many eV wide, and another zero could have counted. Its energy hasn't been tested against measurement.", "The remaining notes are on the crystal's structure and ground state.", "r²SCAN puts the magnetic metals Cr, Fe and Co too low in energy beside many of their compounds, so one that has been made can seem unstable, most of all where that element is among its competing phases.", "r²SCAN can give a metal moments that are too large, or that the real one lacks, and can choose the wrong order."], "values": {"unscreened_plasma_energy_of_free_electrons_eV": 4.32, "lowest_plasmon_eV": 20.34, "interband_onset_eV": null, "reflectance_percent": {"450 nm": 46, "550 nm": 50, "633 nm": 51, "650 nm": 50}, "permittivity_at_633_nm": {"ε1": 8.4, "ε2": 23}, "interband_ε2": {"0.5 eV": 34, "0.75 eV": 26, "1 eV": 8.5, "1.25 eV": 7.3, "1.5 eV": 8.9, "2 eV": 22, "3 eV": 8.1, "5 eV": 8.3}, "colour_CIELAB": {"L*": 76, "a*": -1, "b*": 5, "C*": 5}, "sunlight_absorbed_by_an_opaque_piece_percent": 50, "daylight_through_a_10_nm_film_percent": 24, "absorption_of_a_small_sphere_in_water_um2_per_um3": {"400 to 700 nm": 17, "700 to 1350 nm": 7.9}, "mean_interband_ε2_from_800_to_2500_nm": 14}, "structure": {"cell": {"a": 5.722}, "sites": [["Fe", "8c", 0.25, 0.25, 0.25], ["Al", "4a", 0, 0, 0], ["Ge", "4b", 0.5, 0.5, 0.5]], "relaxed_in": "r²SCAN", "starting_structure": "a calculated one from the Materials Project"}, "ground_state": {"method": "r²SCAN", "program": "dft", "energy_above_hull_meV_per_atom": 198, "magnetic_order": "antiferromagnetic"}, "notes_on_the_results": {"notes": ["The mean ε₁ first rises through zero at 1.21 eV, but with an ε₂ of 8.3 that is too damped to count as a plasmon. The lowest zero that is sharp, or has little loss, is the plasmon at 20.34 eV.", "Up to 8 eV, the mean ε₂ of the transitions between bands has local peaks of 22 at 2.0 eV, 15 at 6.2 eV and 25 at 7.2 eV. It is already over 1 at 0.3 eV, the lowest energy that is looked at, so no onset is given. A clear window, in which it stays under 1 just above the plasmon, is looked for only where the plasmon lies under 5 eV.", "Between 0.5 and 5 eV, a small sphere of it in water absorbs with its most prominent peak at 3.81 eV, where its cross-section for each volume is 34 μm² per μm³ and ε is 2.4 + 6.9i. The sphere's plasmon needs ε₁ near −3.5 and a small ε₂."]}, "run_times": {"this_property": ["r²SCAN single point with independent-particle optics (4 atoms, 17×17×17 k-mesh, 26 empty bands, spin-polarised): 5.3 min on 4 vCPUs (AMD EPYC)."]}}